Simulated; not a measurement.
{"formula": "Tl3La2YSe6", "space_group": "C2/m", "property": "orbital make-up of the electronic states", "method": {"name": "r²SCAN+rVV10, with Löwdin's projections of the states", "program": "our DFT code", "known_error": "In our tests on 61 crystals, our DFT code and VASP agreed within 0.05 eV on a centre and 1 point on a share nine times in ten, but another choice of orbitals often changes a share by 10 to 60% of itself, and typically moves a centre by 0.1 eV, or by 0.3 for an early metal's d and 0.7 for a metal's p."}, "notes": ["Our DFT code projects the states on free atoms' orbitals, made orthogonal by Löwdin's method, and our own script averages over energy, so counts and shares are approximate.", "A shell's centre is the mean energy of the middle 80% of its filled states, over all its element's atoms, and its marks are the means around their 10% and 90% points. Its count includes its share of the bonds, so a formally empty shell has one too.", "Energies are from the valence-band top, and states are counted down to −12 eV, or −17 for Tl 6s, Tl 6p, La 5d, Y 4d and Se 4p. A shell may have gaps between its marks, so its centre is a mean and needn't be a level. Weight in a distant band can pull a mark far out, and the centre too.", "The shares of the highest filled and the lowest empty state are means over any states that are degenerate with them. Those within 0.3 eV can differ, since a flatter band nearby can outweigh that state.", "The rest of the states lies in shells that aren't named, such as most elements' outer s, or in no orbital, as between the atoms. Most metals' empty p shells aren't projected on, so their neighbours' counts and shares take in part of that weight.", "The d shells of La and Y are wide enough to take in part of the neighbours' states, so their weight in the filled states can be too high.", "The f shell of La is empty in the free atom, so its count is mixed in from other states, and its weight in the filled states depends much on the projection.", "r²SCAN puts the empty f levels of La too low, so their share of the lowest empty states can be too high.", "These states are calculated without spin–orbit coupling, which would split Se 4p and Tl 6p.", "The remaining notes are on the crystal's structure and ground state.", "The gap in r²SCAN+rVV10 is typically 20 to 30% too narrow, by our tests."], "values": {"filled_shells": {"Tl 6s": {"electrons_per_atom": 1.9, "centre_eV": -4.66, "lower_mark_eV": -5.9, "upper_mark_eV": -1.2}, "Tl 6p": {"electrons_per_atom": 0.9, "centre_eV": null, "lower_mark_eV": null, "upper_mark_eV": -1.8}, "La 5d": {"electrons_per_atom": 1.8, "centre_eV": null, "lower_mark_eV": null, "upper_mark_eV": -1.5}, "La 4f": {"electrons_per_atom": 0.2, "centre_eV": -1.64, "lower_mark_eV": -2.9, "upper_mark_eV": -0.9}, "Y 4d": {"electrons_per_atom": 1.7, "centre_eV": null, "lower_mark_eV": null, "upper_mark_eV": -1.4}, "Se 4p": {"electrons_per_atom": 4.6, "centre_eV": -2.28, "lower_mark_eV": -3.9, "upper_mark_eV": -1.2}}, "shares_within_0.3_eV_of_the_valence_band_top_percent": {"Se 4p": 69, "Tl 6s": 20, "La 4f": 6, "La 5d": 1, "Tl 6p": 1, "Y 4d": 1, "the rest": 2}, "shares_within_0.3_eV_of_the_conduction_band_bottom_percent": {"La 5d": 50, "Y 4d": 18, "Se 4p": 10, "La 4f": 7, "Tl 6p": 6, "the rest": 9}, "shares_of_the_highest_filled_state_percent": {"Se 4p": 70, "Tl 6s": 21, "La 4f": 7, "the rest": 2}, "shares_of_the_lowest_empty_state_percent": {"La 5d": 52, "Tl 6p": 12, "Y 4d": 11, "Se 4p": 7, "La 4f": 5, "the rest": 13}}, "structure": {"cell": {"a": 7.461, "b": 12.91, "c": 8.027, "beta": 108.02}, "sites": [["Tl", "2a", 0, 0, 0], ["Tl", "4g", 0, 0.3316, 0], ["La", "4h", 0, 0.1665, 0.5], ["Y", "2d", 0, 0.5, 0.5], ["Se", "4i", 0.2504, 0, 0.7144], ["Se", "8j", 0.2308, 0.3395, 0.7108]], "relaxed_in": "r²SCAN+rVV10", "starting_structure": "a calculated one from the Alexandria database"}, "ground_state": {"method": "r²SCAN+rVV10", "program": "our DFT code", "energy_above_hull_meV_per_atom": 5, "magnetic_order": "none"}, "notes_on_the_results": {"notes": ["Part of Tl 6p lies far down, among the s bands, which pull its lower mark down to −12.4 eV, and can pull its centre too, which comes out at −4.30 eV, so neither is given as a value.", "Part of La 5d lies far down, among the s bands, which pull its lower mark down to −11.4 eV, and can pull its centre too, which comes out at −3.35 eV, so neither is given as a value.", "Part of Y 4d lies far down, among the s bands, which pull its lower mark down to −11.1 eV, and can pull its centre too, which comes out at −3.18 eV, so neither is given as a value."]}, "run_times": {"this_property": ["Our DFT code, r²SCAN+rVV10 single point with density of states (12 atoms, 4×4×4 k-mesh, 648-point k-mesh for the density of states): 50 s on 16 vCPUs (Intel Xeon)."]}}